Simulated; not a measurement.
{"formula": "Hf4Ni2S", "space_group": "C2/m", "property": "optical response and colour of a metal", "method": {"name": "r²SCAN", "program": "dft", "known_error": "In our tests on 21 metals, its reflectance near 633 nm missed the measured one by 4 percentage points in the median, but by 19 to 28 in copper, TiN and AuAl₂, and in an earlier test by 38 in VN."}, "notes": ["The spectrum is that of independent particles, without local fields or spin–orbit coupling. The free electrons' damping isn't calculated, but taken as 0.1 eV. The transitions between bands are smeared by 0.1 eV, and their lifetimes, which would smooth peaks and dips, are left out.", "A reflectance is a flat surface's at normal incidence, and the colour is that of its mirror reflection in daylight. They and ε are means over polarisations. The film is free-standing and has that mean ε, and the sunlight is AM1.5G. The sphere is far smaller than the wavelength, and a value for a range is a mean over photon energy.", "The lowest plasmon is taken as the first energy at which ε₁ rises through zero with an ε₂ under 2, or under 5 if that zero is sharp. The strongest peak of energy loss can lie far higher. Over 8 eV ε₁ often grazes zero, so the plasmon can be many eV wide, and another zero could have counted. Its energy hasn't been tested against measurement."], "values": {"unscreened_plasma_energy_of_free_electrons_eV": 3.34, "least_unscreened_plasma_energy_over_polarisations_eV": 2.42, "polarisation_of_plasmon_and_onset": "in the direction in which the crystal conducts best", "lowest_plasmon_eV": 18.6, "interband_onset_eV": null, "reflectance_percent": {"450 nm": 45, "550 nm": 49, "633 nm": 54, "650 nm": 55}, "permittivity_at_633_nm": {"ε1": -1.2, "ε2": 19}, "interband_ε2": {"0.5 eV": 46, "0.75 eV": 37, "1 eV": 36, "1.25 eV": 34, "1.5 eV": 27, "2 eV": 18, "3 eV": 13, "5 eV": 9.4}, "plasmonic_quality_−ε1/ε2_at_633_nm": 0.06, "colour_CIELAB": {"L*": 76, "a*": 3, "b*": 5, "C*": 5}, "sunlight_absorbed_by_an_opaque_piece_percent": 45, "daylight_through_a_10_nm_film_percent": 28, "width_of_hyperbolic_range_eV": 0.0, "absorption_of_a_small_sphere_in_water_um2_per_um3": {"400 to 700 nm": 16, "700 to 1350 nm": 4.9}, "mean_interband_ε2_from_800_to_2500_nm": 35}, "structure": {"cell": {"a": 11.384, "b": 3.421, "c": 7.753, "beta": 125.25}, "sites": [["Hf", "4i", 0.0934, 0, 0.3885], ["Hf", "4i", 0.3123, 0, 0.9019], ["Ni", "4i", 0.3834, 0, 0.3275], ["S", "2a", 0, 0, 0]], "relaxed_in": "r²SCAN", "starting_structure": "a calculated one from the Alexandria database"}, "ground_state": {"method": "r²SCAN", "program": "dft", "energy_above_hull_meV_per_atom": 66, "magnetic_order": "none"}, "notes_on_the_results": {"notes": ["The free electrons' plasma energy is 3.34 eV (4.3 along b, 3.1 along c and 2.4 perpendicular to the bc plane). The plasmon is given for light polarised in the direction in which the crystal conducts best. That polarisation's ε₁ first rises through zero at 0.77 eV, but with an ε₂ of 36 that is too damped to count as a plasmon. The lowest zero that is sharp, or has little loss, is the plasmon at 18.60 eV.", "For light polarised in the direction in which the crystal conducts best, the ε₂ of the transitions between bands is already over 1 at 0.3 eV, the lowest energy that is looked at, so no onset is given. A clear window, in which it stays under 1 just above the plasmon, is looked for only where the plasmon lies under 5 eV.", "At 633 nm, by axis, ε is −3.4 + 20i along b, −3.1 + 18i at 18° from c and 3.0 + 19i at 17° from a. Depending on the polarisation, the reflectance runs from 50 to 57%, a contrast of 7 points.", "The absorption of a small sphere of it in water has no strong, clear peak between 0.5 and 5 eV, but rises to 49 μm² per μm³ by 5 eV. The sphere's plasmon needs ε₁ near −3.5 and a small ε₂.", "From 3.99 eV to 5.82 eV, ε₁ is negative for one polarisation and positive for another, and that is the widest of several such stretches. But to count as hyperbolic it has to be larger in size than ε₂ in both, and no such range is 0.05 eV wide. Within that stretch it comes nearest at 5.23 eV, where ε is −1.1 + 9.2i at 3° from a and 1.1 + 9.2i nearly perpendicular to the ab plane."]}, "run_times": {"this_property": ["r²SCAN single point with independent-particle optics (7 atoms, 540 k-points, 142 bands, k·p interpolation between the k-points): 2.3 min on 4 vCPUs (AMD EPYC)."]}}